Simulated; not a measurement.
{"formula": "PbFe(BO3)2", "space_group": "R-3", "property": "plasma frequency and Fermi velocity", "method": {"name": "r²SCAN+U (U = 2.5 eV on Fe)", "program": "The DFT code and BoltzTraP2 26.3.1", "known_error": "In our tests on 28 metals, its plasma frequencies missed the measured ones by 13% in the median and were mostly too high, most of all in the magnets Fe and FeSn, at 1.7 and 2.6 times the measured."}, "notes": ["BoltzTraP2 interpolated the bands from 940 irreducible k-points. The sums over the Fermi surface are at 300 K, without spin–orbit coupling. The plasma frequency is Drude's, unscreened. All electrons are taken to have one mean free path λ, which isn't calculated. Correlations that make electrons heavier are left out.", "These figures depend on the U, and this method can leave a real Mott insulator metallic.", "These are the figures of the magnetic order that is given, and can change much with that order.", "The remaining notes are on the crystal's structure and ground state.", "r²SCAN+U can choose the wrong magnetic order, or give one to a crystal that really has none."], "caution": "Some of these results are doubtful; see the notes after them.", "values": {"plasma_frequency_eV": 0.48, "rms_fermi_velocity_1e5_m_per_s": 1.31, "resistivity_times_mean_free_path_1e-16_ohm_m2": 300, "lowest_plasma_frequency_eV": 0.32, "highest_plasma_frequency_eV": 0.54, "resistivity_times_mean_free_path_along_best_axis_1e-16_ohm_m2": 244, "resistivity_times_mean_free_path_along_worst_axis_1e-16_ohm_m2": 561, "spin_polarisation_of_current_percent": 14}, "structure": {"cell": {"a": 4.867, "c": 15.722}, "sites": [["Pb", "3a", 0, 0, 0], ["Fe", "3b", 0, 0, 0.5], ["B", "6c", 0, 0, 0.2407], ["O", "18f", 0.0321, 0.4072, 0.909]], "relaxed_in": "r²SCAN+U (U = 2.5 eV on Fe)", "starting_structure": "a calculated one from the Alexandria database"}, "ground_state": {"method": "r²SCAN+U", "program": "dft", "energy_above_hull_meV_per_atom": 54, "magnetic_order": "ferromagnetic"}, "notes_on_the_results": {"notes": ["The plasma frequency is 0.54 eV in the ab plane and 0.32 along c, with a root mean square of 0.48.", "The resistivity times λ is 244 × 10⁻¹⁶ Ω m² in the ab plane and 561 along c, with a harmonic mean of 300.", "The mean plasma frequency is 0.36 eV for the majority spin and 0.31 eV for the minority spin, which add in squares. In these sums the two spins have 0.02 and 0.03 states per eV and atom, with root-mean-square velocities of 1.59 and 1.09 × 10⁵ m/s. With one relaxation time, the current's spin polarisation is 14%, in favour of the majority spin.", "In this method it has few carriers, whose number rests on a slight overlap of the bands, so these figures are only rough.", "The remaining notes are on the crystal's structure and ground state.", "The Fe ions lie on a symmetry axis and, by a rough count from the net moment, may have their d level partly filled, and no run started from a Jahn–Teller distortion that alternates from ion to ion. So r²SCAN+U could have missed a gap that needs such a distortion, or an order of the orbitals or charges.", "The crystal comes out as a metal with its U, which suits insulators: a U favours moments, and an order of charges or orbitals that would open a gap can be missed."]}, "run_times": {"this_property": ["r²SCAN+U single point with band energies, 5 runs (10 atoms, 800 k-points, spin-polarised): from 13 s (bands at 120 k-points) to 50 s (bands at 320 k-points) on 16 vCPUs, summing to 2.2 min.", "BoltzTraP2, band interpolation and Boltzmann transport, 3 runs (10 atoms, 2 bands): from 3 s (120 irreducible k-points) to 6 s (940 irreducible k-points) on 4 vCPUs (AMD EPYC), summing to 12 s.", "Together these used 37 vCPU-minutes."]}}